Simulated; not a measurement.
{"formula": "KZnPuS3", "space_group": "Cmcm", "property": "Bader charges", "method": {"name": "r²SCAN+rVV10, with Bader's analysis of the density", "program": "our DFT code", "known_error": "In our tests on over 100 crystals, our DFT code's and VASP's mean charges of an element differed by 0.01 e in the median, and by about 0.3 e at most, in perchlorates, where our DFT code's match a calculation with all the electrons."}, "notes": ["A Bader charge is not an oxidation state: in a salt it's usually smaller, and in an alloy it also counts how the atoms share the space.", "Our own script averages the atoms' charges, and gives any maximum of the density on a bond between two like atoms of a non-metal or metalloid to those atoms.", "The values leave out spin–orbit coupling.", "The remaining notes are on the crystal's structure and ground state.", "A partly filled 5f shell has several states in r²SCAN, and a calculation can end in one that is up to 0.1 eV per atom above the lowest, with another gap and another ranking of the magnetic orders.", "r²SCAN puts the filled 5f levels of plutonium too high and the empty ones too low, so the real gap may be much wider than r²SCAN's.", "r²SCAN+rVV10 can choose the wrong magnetic order, or give one to a crystal that really has none."], "caution": "The crystal's structure or ground state is in some doubt; see the notes after the results.", "structure": {"cell": {"a": 4.032, "b": 13.737, "c": 10.824}, "sites": [["K", "4c", 0, 0.2563, 0.25], ["Zn", "4c", 0, 0.5385, 0.25], ["Pu", "4a", 0, 0, 0], ["S", "4c", 0, 0.9382, 0.25], ["S", "8f", 0, 0.372, 0.5714]], "relaxed_in": "r²SCAN+rVV10", "starting_structure": "a calculated one from the Alexandria database"}, "values": {"mean_charges_e": {"K": 0.84, "Zn": 0.84, "Pu": 1.81, "S": -1.16}, "mean_basin_volumes_Å3": {"K": 21.3, "Zn": 12.9, "Pu": 20.2, "S": 31.8}}, "ground_state": {"method": "r²SCAN+rVV10", "program": "our DFT code", "energy_above_hull_meV_per_atom": 33, "magnetic_order": "ferromagnetic", "kind_of_order_is_decided_in_this_method": false}, "notes_on_the_results": {"notes": ["The remaining notes are on the crystal's structure and ground state.", "The ground state's moments on plutonium are the spins alone, without the orbital moments that spin–orbit coupling brings. The real moments on plutonium, and their order, may be quite different, or they may vanish.", "The magnetic order is undecided, since the lowest states are too close to rank with confidence."]}, "run_times": {"this_property": ["Our DFT code, r²SCAN+rVV10 single point with Bader charges (12 atoms, 160 k-points, spin-polarised): 54 s on 16 vCPUs (Intel Xeon)."]}}